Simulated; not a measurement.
{"formula": "Y4Ni3Pd", "space_group": "Pm", "property": "orbital make-up of the electronic states", "method": {"name": "r²SCAN, with Löwdin's projections of the states", "program": "our DFT code", "known_error": "In our tests on 61 crystals, our DFT code and VASP agreed within 0.05 eV on a centre and 1 point on a share nine times in ten, but another choice of orbitals often changes a share by 10 to 60% of itself, and typically moves a centre by 0.1 eV, or by 0.3 for an early metal's d and 0.7 for a metal's p."}, "notes": ["Our DFT code projects the states on free atoms' orbitals, made orthogonal by Löwdin's method, and our own script averages over energy, so counts and shares are approximate.", "A shell's centre is the mean energy of the middle 80% of its filled states, over all its element's atoms, and its marks are the means around their 10% and 90% points. Its count includes its share of the bonds, so a formally empty shell has one too.", "Energies are from the Fermi level, and states are counted down to −12 eV, or −17 for Y 4d. A shell may have gaps between its marks, so its centre is a mean and needn't be a level. Weight in a distant band can pull a mark far out, and the centre too.", "Densities of states are of both spins, and are converged to about 5%, except beside narrow peaks and in dips. Those at the Fermi level are averaged over about 0.1 eV, so beside a steep edge they take in its tail.", "The rest of the states lies in shells that aren't named, such as most elements' outer s, or in no orbital, as between the atoms. Most metals' empty p shells aren't projected on, so their neighbours' counts and shares take in part of that weight.", "The d shell of Y is wide enough to take in part of the neighbours' states, so its weight in the filled states and at the Fermi level can be too high."], "values": {"filled_shells": {"Y 4d": {"electrons_per_atom": 2.1, "centre_eV": -2.03, "lower_mark_eV": -4.0, "upper_mark_eV": -0.3}, "Ni 3d": {"electrons_per_atom": 8.9, "centre_eV": -1.75, "lower_mark_eV": -2.6, "upper_mark_eV": -1.1}, "Pd 4d": {"electrons_per_atom": 9.3, "centre_eV": -3.7, "lower_mark_eV": -4.2, "upper_mark_eV": -2.3}}, "states_at_the_fermi_level_per_eV_per_atom": 0.75, "mean_states_per_eV_per_atom_in_ranges_from_the_fermi_level": {"−1.5 to 0 eV": 1.25, "−0.3 to 0 eV": 0.62, "0 to 0.3 eV": 0.76, "0 to 1.5 eV": 0.93}, "shares_at_the_fermi_level_percent": {"Y 4d": 59, "Ni 3d": 16, "Pd 4d": 2, "the rest": 23}, "states_at_the_fermi_level_per_eV_per_atom_of_its_element": {"Y 4d": 0.89, "Ni 3d": 0.33, "Pd 4d": 0.11}}, "structure": {"cell": {"a": 5.505, "b": 4.211, "c": 7.131, "beta": 90.02}, "sites": [["Y", "1a", 0, 0, 0], ["Y", "1a", 0.2348, 0, 0.5148], ["Y", "1b", 0.5016, 0.5, 0.1438], ["Y", "1b", 0.7268, 0.5, 0.6473], ["Ni", "1a", 0.4869, 0, 0.8631], ["Ni", "1a", 0.7261, 0, 0.3685], ["Ni", "1b", 0.2466, 0.5, 0.7953], ["Pd", "1b", 0.0006, 0.5, 0.2881]], "relaxed_in": "r²SCAN", "starting_structure": "a calculated one from the Open Quantum Materials Database"}, "ground_state": {"method": "r²SCAN", "program": "our DFT code", "energy_above_hull_meV_per_atom": 13, "magnetic_order": "none"}, "notes_on_the_results": {"notes": ["Within 1.5 eV of the Fermi level the density of states, per eV and atom and averaged over about 0.1 eV, is highest (3.39) at the lower end of that range. Within 1.5 eV of the Fermi level it is lowest (0.45) at −0.85 eV."]}, "run_times": {"this_property": ["Our DFT code, r²SCAN single point with density of states (8 atoms, 315 k-points, 1,728-point k-mesh for the density of states): 54 s on 16 vCPUs (AMD EPYC)."]}}